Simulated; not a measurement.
{"film": "amorphous In–Zn oxide (In:Zn = 5:1)", "defect": "one added H", "method": "Plane-wave PAW DFT in VASP 6.6.1, with the potentials In_d, Ga_d_GW, Zn, O and H, at 450 eV, in a periodic amorphous cell of about 72 metal atoms, made self-consistent at the one k-point (¼, ¼, ¼). Each run begins with a rough one in PBEsol, which in a charged cell gives a BRMIX warning, as it starts from neutral atoms. Every run is a single point at a structure that r²SCAN relaxed in our DFT code, in a cell that a learned potential had quenched. A defect's structure is a minimum from a search about one site. It needn't be the lowest there, nor its charge the stable one. The cell has one defect for about 100 O, and a uniform background cancels any charge. Its O are matched to the perfect film's by the least movement, which also names any vacant site, and a distance from the defect is from the nearest of that site and its H. The O K edge is the absorption of X-rays by one O's 1s electron, in the dipole approximation, as the mean of three polarisations. The cell is made self-consistent, without spin, with a whole 1s electron or half of one taken from that O and from the cell, in the meta-GGA r²SCAN or LAK. With that density held, the empty levels are found at four special k-points. A line's energy is its level, plus the cost in total energy of the whole hole in the same functional, plus one constant for each method, which puts crystalline ZnO's highest peak at 537.6 eV, the median of seven published spectra, which span 1.1 eV. Lines are Gaussians, 1 eV wide at half height, and there are no vibrations or excitations of a second electron. Everything is for 528 to 548 eV. The edge is where the cross-section first reaches 0.25 Mb, the mean energy is weighted by it, and a peak is a maximum that stands out by 3% of the highest. An initial-state shift is the depth of r²SCAN's 1s level with no hole, less the mean in the perfect cell. For that, the levels of the half of the atoms that lie furthest from the defect are aligned with the perfect cell's. The O is the hydroxyl's, or at a vacancy the one within 4 Å whose level the vacancy changes most, up or down. It's compared with the O at the same site of the perfect film. A film's spectrum would be the mean over all its O. The initial-state shifts aren't corrected for the charged defect's periodic images or background. In, Ga and Zn count as bonded to O within 2.65, 2.35 and 2.5 Å, and to H within 2.45, 2.2 and 2.25, and H to O within 1.3.", "film's_making": "The film is modelled by 7 cubic, periodic and stoichiometric cells of 174 atoms, with no surface and no hydrogen of their own. A learned potential cooled each from a melt, at 30 K/ps from 1,900 to 700 K, at no pressure. Most compositions were cooled more slowly, but those like this one then tend to crystallise. 1 more of this film's cells was dropped for beginning to crystallise. r²SCAN relaxed the cells to zero pressure, though a cube keeps a shear stress of about 1 GPa, and aged them: it put a vacancy (neutral, and +2) or a proton at each O, or a hydride beside each metal atom, relaxed, undid that and relaxed again, and kept any form that was over 0.04 eV lower with no O–O or metal–metal bond. A wider search can still find lower ones. A sputtered or ALD film isn't made so, and its structure may differ.", "known_errors": "At three sites in r²SCAN with a whole hole, a 3×3×3 mesh in place of the four k-points changed the cross-section by 1% on average, and moved the edge and peaks by at most 0.1 eV, though a faint peak can come or go. No larger cell was tried, and no second code has repeated a spectrum.", "lab_check": "Six measured peaks of crystalline β-Ga₂O₃, In₂O₃ and Mg(OH)₂ were compared with our nearest ones. On the scale that we had fixed beforehand, from the highest peaks of ZnO and MgO, r²SCAN's with a whole hole were 1.0 eV off on average, or 30% of the peaks' spacing, which misses our bar of 15%. That matched different peaks of MgO, so after seeing the spectra we set the scale here on ZnO alone. On it the miss is 0.5 eV (15%) with a whole hole in either functional, which is no fresh test. Half a hole does as well on the oxides, but gives no separate first peak in the hydroxide. The heights weren't checked, and we found no measured spectrum of a film like these or of a defect.", "series": "O K edges: added H atoms in amorphous In–Zn oxide (In:Zn = 5:1)", "cell": {"name": "cell 3, site 164", "atoms_with_no_defect": "In60 Zn12 O102", "side_Å": 13.24, "film's_density_g/cm³": 6.63}, "charge": "+1", "hydrogen_is": "a hydroxyl", "atoms_within_4_Å_of_the_defect_or_described_below,_by_their_numbers_in_this_cell,_xyz_in_Å": "H 174: 0.00 0.00 0.00; O 164: -0.57 0.35 -0.73; O 78: 1.41 -0.67 0.78; Zn 60: 0.94 0.63 -2.07; O 126: 0.04 2.00 1.67; In 38: -1.29 2.30 0.06; Zn 67: 1.62 -1.89 -0.96; In 33: 2.12 1.27 1.19; In 28: -1.42 -1.54 -1.88; In 24: -1.07 -2.30 1.26; O 145: 1.90 2.06 -0.77; O 135: -0.17 -3.02 -0.51; O 101: -1.88 -0.66 2.38; O 110: -2.68 -1.62 -0.16; O 90: 0.47 -1.48 -2.74; O 85: 2.66 -0.38 -1.78; In 11: -0.79 0.97 3.29; In 16: 2.03 -1.60 2.60; O 103: 0.21 1.88 -3.35; O 163: 0.69 -3.12 2.16; O 172: -2.39 2.52 -1.72; O 170: 0.74 -0.36 3.90", "O": "atom 164", "is": "a hydroxyl's O", "neighbours_(and_how_many_O_each_metal_has)": "Zn at 2.04 Å (5 O), In at 2.23 Å (5 O), In at 2.36 Å (6 O); H at 0.992 Å", "from_the_defect_Å": 0.99, "in_the_perfect_film": "Zn at 1.93 Å (5 O), In at 2.10 Å (5 O), In at 2.14 Å (6 O)", "moved_from_there_Å": 0.13, "initial-state_shift_in_r²SCAN_eV": 0.86, "of_which_the_change_from_the_perfect_film_eV": 1.58, "absorption_in_the_perfect_film": {"cross-section_in_Mb_at_every_0.5_eV_from_528_eV": {"r²SCAN, whole hole": "0.00 0.00 0.00 0.01 0.03 0.09 0.22 0.37 0.50 0.55 0.59 0.62 0.64 0.67 0.80 1.01 0.99 0.94 0.93 0.82 0.68 0.57 0.47 0.40 0.37 0.33 0.31 0.31 0.32 0.34 0.39 0.43 0.42 0.42 0.43 0.48 0.54 0.53 0.47 0.40 0.34", "r²SCAN, half a hole": "0.00 0.00 0.01 0.04 0.08 0.16 0.26 0.37 0.48 0.55 0.57 0.58 0.60 0.66 0.89 1.06 1.09 1.16 1.14 1.07 0.95 0.78 0.63 0.55 0.48 0.42 0.40 0.38 0.36 0.41 0.47 0.47 0.47 0.47 0.50 0.59 0.62 0.59 0.52 0.44 0.40", "LAK, whole hole": "0.00 0.00 0.00 0.01 0.04 0.10 0.23 0.38 0.49 0.54 0.58 0.61 0.64 0.69 0.82 0.98 0.93 0.89 0.91 0.80 0.65 0.53 0.45 0.39 0.36 0.33 0.31 0.32 0.32 0.33 0.38 0.41 0.41 0.41 0.43 0.47 0.52 0.51 0.46 0.39 0.34"}, "peaks_in_eV_(and_Mb)": {"r²SCAN, whole hole": "535.7 (1.03), 546.2 (0.54)", "r²SCAN, half a hole": "536.6 (1.16), 546.0 (0.62)", "LAK, whole hole": "535.6 (0.99), 546.1 (0.53)"}, "edge_eV": {"r²SCAN, whole hole": 531.11, "r²SCAN, half a hole": 530.93, "LAK, whole hole": 531.07}, "mean_energy_eV": {"r²SCAN, whole hole": 538.61, "r²SCAN, half a hole": 538.74, "LAK, whole hole": 538.58}}, "absorption_with_the_defect": {"cross-section_in_Mb_at_every_0.5_eV_from_528_eV": {"r²SCAN, whole hole": "0.00 0.00 0.00 0.00 0.00 0.00 0.00 0.00 0.02 0.06 0.17 0.33 0.47 0.56 0.64 0.73 0.82 0.97 1.17 1.33 1.35 1.38 1.35 1.06 0.76 0.63 0.54 0.46 0.38 0.31 0.27 0.28 0.32 0.36 0.40 0.42 0.39 0.39 0.41 0.40 0.43", "r²SCAN, half a hole": "0.00 0.00 0.00 0.00 0.00 0.00 0.01 0.02 0.05 0.11 0.20 0.31 0.41 0.48 0.52 0.57 0.65 0.75 0.98 1.16 1.16 1.17 1.30 1.36 1.25 1.12 1.02 0.88 0.67 0.47 0.37 0.37 0.42 0.47 0.51 0.49 0.48 0.49 0.48 0.50 0.55", "LAK, whole hole": "0.00 0.00 0.00 0.00 0.00 0.00 0.00 0.00 0.02 0.05 0.15 0.30 0.46 0.55 0.63 0.72 0.82 0.97 1.16 1.30 1.32 1.34 1.34 1.10 0.77 0.61 0.52 0.46 0.39 0.31 0.27 0.28 0.32 0.35 0.38 0.41 0.40 0.38 0.40 0.40 0.41"}, "peaks_in_eV_(and_Mb)": {"r²SCAN, whole hole": "538.7 (1.39)", "r²SCAN, half a hole": "539.4 (1.36), 545.1 (0.51)", "LAK, whole hole": "538.7 (1.36)"}, "edge_eV": {"r²SCAN, whole hole": 533.25, "r²SCAN, half a hole": 533.22, "LAK, whole hole": 533.34}, "mean_energy_eV": {"r²SCAN, whole hole": 539.39, "r²SCAN, half a hole": 540.01, "LAK, whole hole": 539.39}}, "change_from_the_perfect_film_eV": {"edge": {"r²SCAN, whole hole": 2.15, "r²SCAN, half a hole": 2.29, "LAK, whole hole": 2.27}, "mean energy": {"r²SCAN, whole hole": 0.78, "r²SCAN, half a hole": 1.27, "LAK, whole hole": 0.81}}, "run_times": ["r²SCAN ground state, with core levels and field gradients, in VASP, 2 runs (174 to 175 atoms): 416 to 604 s each on 16 vCPUs (AMD EPYC).", "r²SCAN single point with a core hole, and its absorption at that density, in VASP, 2 runs (174 to 175 atoms): 1,384 to 2,085 s each on 16 vCPUs (AMD EPYC, Intel Xeon).", "r²SCAN single point with half a core hole, and its absorption at that density, in VASP, 2 runs (174 to 175 atoms): 2,024 to 2,049 s each on 16 vCPUs (AMD EPYC, Intel Xeon).", "LAK single point with a core hole, and its absorption at that density, in VASP, 2 runs (174 to 175 atoms): 1,673 to 2,428 s each on 16 vCPUs (Intel Xeon).", "LAK ground state, with core levels and field gradients, in VASP, 2 runs (174 to 175 atoms): 675 to 997 s each on 16 vCPUs (AMD EPYC, Intel Xeon)."]}